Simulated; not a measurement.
{"formula": "MgTlP", "space_group": "R-3m", "property": "electric field gradients and quadrupole couplings", "method": {"name": "r²SCAN+rVV10", "program": "dft", "known_error": "In our tests on 74 crystals, 83 quadrupole couplings of various elements lay typically 10% from the measured ones, and within 25% four times in five, though small ones can be far off."}, "notes": ["The gradients are for atoms at rest. Vzz is the tensor's principal value of largest size. A coupling is the size of eQVzz/h, for the isotope's tabulated quadrupole moment Q (Stone, IAEA, INDC(NDS)-0833, 2021).", "Spin–orbit coupling is left out, which can move the gradients at and beside Tl. In our tests it moved some heavy elements' by next to nothing, and Bi's in Bi₂Se₃ by over half.", "We haven't compared a gradient at Tl with measurement, so the known error doesn't cover it."], "caution": "Some of these results are doubtful; see the notes after them.", "values": {"sites": {"Mg": {"Vzz_1e21_V_per_m2": 0.52, "asymmetry": 0.0, "Vzz_axis": "along c (towards a neighbouring P)", "isotope": "25Mg", "quadrupole_coupling_size_MHz": 2.51, "highest_NQR_line_MHz": 0.753}, "Tl": {"Vzz_1e21_V_per_m2": -7.54, "asymmetry": 0.0}, "P": {"Vzz_1e21_V_per_m2": 0.42, "asymmetry": 0.0}}}, "structure": {"cell": {"a": 4.282, "c": 28.336}, "sites": [["Mg", "6c", 0, 0, 0.2006], ["Tl", "6c", 0, 0, 0.3781], ["P", "6c", 0, 0, 0.1076]], "relaxed_in": "r²SCAN+rVV10", "starting_structure": "a calculated one from the Alexandria database"}, "ground_state": {"method": "r²SCAN+rVV10", "program": "dft", "energy_above_hull_meV_per_atom": 55, "magnetic_order": "none"}, "notes_on_the_results": {"notes": ["At Tl and P, a coarser mesh of k-points may change the gradient by up to a quarter, or by 0.04 × 10²¹ V/m² where it is small."]}, "run_times": {"this_property": ["r²SCAN+rVV10 single point with electric field gradients, 2 runs (6 atoms): 9 s (1,350 k-points) and 21 s (3,200 k-points) on 16 vCPUs (Intel Xeon)."]}}